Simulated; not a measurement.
{"formula": "SrLaAsS", "space_group": "R3m", "property": "second-order optical susceptibility", "method": {"name": "r²SCAN perturbation theory to third order, for the electrons at low frequency with the ions held, on the structure from r²SCAN+rVV10", "program": "The DFT code, with our own scripts for the figures over directions", "known_error": "In our tests on CdTe, ZnGeP₂, GaAs and ZnO, whose gaps in r²SCAN are under 1.5 eV, the largest entries were 1.2, 1.2, 1.35 and 3.2 times those measured with infrared light (ZnO's by Zu et al., arXiv:2304.14532), and a smaller entry was far rougher."}, "notes": ["The response has local fields but no excitons, and keeps r²SCAN's own gap, which is about 1.0 eV on its k-mesh, though a mesh can miss the band edges.", "d is half of χ⁽²⁾, in Voigt's notation with x along a and z along c. Symmetry, and Kleinman's at low frequency, gives the entries that aren't listed, and all change sign in the inverted crystal.", "A powder's d is Kurtz and Perry's root mean square over orientations, which ignores phase matching. The largest d is a size, without its sign."], "caution": "The crystal's structure or ground state is in some doubt; see the notes after the results.", "structure": {"cell": {"a": 4.339, "c": 21.114}, "sites": [["Sr", "3a", 0, 0, 0], ["La", "3a", 0, 0, 0.4989], ["As", "3a", 0, 0, 0.7552], ["S", "3a", 0, 0, 0.2475]], "relaxed_in": "r²SCAN+rVV10", "starting_structure": "a calculated one from the Alexandria database"}, "values": {"powder_d_pm_per_V": 17.2, "largest_d_with_pump_and_harmonic_polarised_alike_pm_per_V": 23.9, "light_polarised_for_that_d": "at θ = 76° from z and φ = 30° from x", "d_pm_per_V": {"d22": 21.0, "d33": 19.3, "d31": -7.27}, "refractive_indices_for_light_polarised": {"across c": 2.839, "along c": 2.602}, "miller_ratio_pm_per_V": 0.059}, "ground_state": {"method": "r²SCAN+rVV10", "program": "dft", "energy_above_hull_meV_per_atom": 75, "magnetic_order": "none"}, "notes_on_the_results": {"notes": ["Miller's ratio is the powder's d over the cube of the mean linear susceptibility. The run bounds its own numerical error at 0.08 pm/V in an entry of d.", "The remaining notes are on the crystal's structure and ground state.", "At its size, the gap in r²SCAN+rVV10 is typically 20 to 40% too narrow, by our tests, and can be under half the real one."]}, "run_times": {"this_property": ["r²SCAN DFPT Raman tensors and χ⁽²⁾ with their ground state (4 atoms, 6×6×6 k-mesh, 10×10×10 k-mesh for the density and further k-points of its own for the field's response): 1.7 min on 16 vCPUs (AMD EPYC)."]}}